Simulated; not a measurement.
{"formula": "PbYAgS3", "space_group": "C2/m", "property": "relaxed structure and formation energy", "method": {"name": "r²SCAN", "program": "dft", "known_error": "On compounds other than oxides and halides in our tests, it missed measured formation enthalpies by 0.06 eV per atom and volumes by 1.6% on average. Its competing phases and elements may have used any of our builds. Put on one zero, their energies agreed within 0.13 meV per atom in nine of ten, but about one magnetic run in fifty ended in another state."}, "notes": ["A learned potential took the relaxation's first steps, and DFT finished it. No distortion of lower symmetry was looked for, except any that an order of spins or orbitals brings, so the crystal may be unstable against one.", "The values with spin–orbit coupling rest on a further run, with no atom moved. All the others leave it out. In our tests on four compounds of Pb, formation energies lay 0.12 eV per atom below measured enthalpies on average without the coupling, and 0.03 below with it.", "The hull is built from a list of measured and predicted phases of these elements, in the same method. Most of those were relaxed by a learned potential and then loosely by DFT, which in a few left the potential's cell as it was.", "In our tests the cohesive energies of 22 transition metals missed by 0.4 eV per atom on average, and a compound carries its elements' errors in proportion.", "Without spin–orbit coupling, which lowers free atoms of Tl, Pb, Bi and Po, the cohesive energy is too high.", "A label such as S1 counts that element's sites, in the structure's order.", "Our list of phases has no other structure of this formula, so none was compared.", "r²SCAN puts Cu's and Ag's filled d levels too high, so such a compound's gap is typically 0.6 to 1.1 eV too narrow, and can close.", "With spin–orbit coupling a gap in r²SCAN is usually too narrow, so it needn't be nearer the real one than the gap without."], "values": {"formation_energy_eV_per_atom": -1.243, "energy_above_hull_meV_per_atom": 23, "cohesive_energy_eV_per_atom": 4.35, "band_gap_eV": 1.43, "gap_is_direct": false, "least_direct_gap_eV": 1.45, "density_g_per_cm3": 5.97, "volume_Å3_per_atom": 23.17, "magnetic_order": "none", "formation_energy_with_spin_orbit_eV_per_atom": -1.198, "band_gap_with_spin_orbit_eV": 1.24, "least_direct_gap_with_spin_orbit_eV": 1.26, "dimensions_of_bonding": 3, "is_polar": false, "nearest_neighbours_Å": {"Ag–S": 2.53, "Y–S": 2.74, "Pb–S": 2.99}, "neighbours": {"Ag": "5 S (4 at 2.53 to 2.67 and 1 at 3.27 Å) [distorted AgS₅ trigonal bipyramid]", "Pb": "7 S (2 at 2.99, 2 at 3.07 and 3 at 3.14 Å)", "Y": "6 S (2 at 2.74 and 4 at 2.76 Å) [YS₆ octahedron, angles 84 to 96°]", "S1": "2 Ag at 2.53 Å (180° apart) and 4 Pb at 2.99 Å", "S2": "4 Ag at 2.62 Å and 2 Y at 2.76 Å", "S3": "3 Y at 2.76 Å, 2 Pb at 3.07 Å and 1 Ag at 3.27 Å", "S4": "1 Ag at 2.67 Å, 2 Y at 2.74 Å and 3 Pb at 3.14 Å"}, "shortest_distances_of_other_pairs_Å": {"Ag–Ag": 3.46, "Ag–Y": 3.51, "Ag–Pb": 3.73, "Pb–Pb": 3.95, "Y–Y": 3.95}, "lowest_mixture_of_other_formulas": [{"formula": "YAgS2", "space_group": "Pnma", "share_of_atoms": 0.667, "formation_energy_eV_per_atom": -1.566, "structure_is_by_analogy": true}, {"formula": "PbS", "space_group": "Fm-3m", "share_of_atoms": 0.333, "formation_energy_eV_per_atom": -0.666, "structure_is_from": "the Materials Project"}], "energy_above_that_mixture_meV_per_atom": 23}, "structure": {"cell": {"a": 17.318, "b": 3.947, "c": 8.381, "beta": 103.88}, "sites": [["Ag", "4i", 0.0217, 0, 0.7124], ["Pb", "4i", 0.3667, 0, 0.9282], ["Y", "4i", 0.3358, 0, 0.4132], ["S", "2a", 0, 0, 0], ["S", "2d", 0, 0.5, 0.5], ["S", "4i", 0.1723, 0, 0.3607], ["S", "4i", 0.1802, 0, 0.8185]], "relaxed_in": "r²SCAN", "before_relaxation": {"source": "a calculated one from the Open Quantum Materials Database", "space_group": "C2/m", "cell": {"a": 17.407, "b": 3.959, "c": 8.398, "beta": 103.75}, "sites": [["Ag", "4i", 0.024, 0, 0.713], ["Pb", "4i", 0.3666, 0, 0.9266], ["Y", "4i", 0.3359, 0, 0.4127], ["S", "2a", 0, 0, 0], ["S", "2d", 0, 0.5, 0.5], ["S", "4i", 0.173, 0, 0.3614], ["S", "4i", 0.181, 0, 0.82]]}}, "notes_on_the_results": {"notes": ["Through its 5 S, Ag shares edges with 1 Ag, 4 Pb and 4 Y, and corners with 5 Ag (Ag–S–Ag 98 to 180°), 1 Pb and 1 Y. Through its 7 S, Pb shares faces with 2 Pb, edges with 4 Ag, 3 Pb and 4 Y, and corners with 1 Ag, 2 Pb and 4 Y. Through its 6 S, Y shares edges with 4 Ag, 4 Pb and 4 Y, and corners with 1 Ag, 4 Pb and 1 Y (Y–S–Y 180°).", "The formation energy is relative to fcc Ag, fcc Pb, hcp Y (ferromagnetic in r²SCAN, unlike the real metal; the moments lower that metal by about 40 meV per Y atom) and orthorhombic S₈.", "No moments survive from a start with parallel spins.", "The band gap is indirect, from Γ to the zone-boundary point k = (1, 0, 0). The least direct gap lies at the zone-boundary point k = (1, 0, 0). Here k is in the reciprocal axes of the conventional cell."]}, "run_times": {"relaxation_and_ground_state": ["The learned potential PET-MAD, first guess at the structure, which DFT may not use (12 atoms): 14 s on 4 vCPUs (Intel Xeon).", "r²SCAN single point, 2 runs (12 atoms): 7 s (25 k-points) and 19 s (36 k-points, spin-polarised) on 4 vCPUs (Intel Xeon).", "r²SCAN relaxation (12 atoms, 36 k-points, 8 steps): 29 s on 4 vCPUs (Intel Xeon).", "r²SCAN relaxation (12 atoms, 160 k-points, 2 steps): 8 s on 16 vCPUs (Intel Xeon).", "r²SCAN single point with band energies (12 atoms, 36 k-points, bands at 60 k-points): 11 s on 16 vCPUs (Intel Xeon).", "r²SCAN single point with band energies (12 atoms, 36 k-points, bands at 10 k-points): 10 s on 4 vCPUs (Intel Xeon).", "r²SCAN+SOC single point with band energies, 2 runs (12 atoms, 25 k-points): 12 s (bands at 11 k-points) and 16 s (with a search for the band edges over many further k-points) on 16 vCPUs (Intel Xeon).", "Together these used 18 vCPU-minutes."]}}